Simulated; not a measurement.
{"formula": "CH2O2", "space_group": "Pna2_1", "property": "spin–orbit splittings at the band edges", "method": {"name": "r²SCAN with spin–orbit coupling", "program": "dft", "known_error": "In our tests on 11 semiconductors with no atom heavier than tellurium, r²SCAN's split-off energies were typically 5% under the measured ones (in Carrier and Wei, arXiv:cond-mat/0403409), while its gaps are usually too narrow, and its spin splittings have had only one test against measurement (Sakano et al., arXiv:1205.3005)."}, "notes": ["The bands, and so the gap, were made self-consistent with spin–orbit coupling, with no atom moved.", "Coordinates of k are in the reciprocal axes of the conventional cell.", "The remaining notes are on the crystal's structure and ground state.", "In a crystal of molecules, the gap in r²SCAN+rVV10 was typically 35 to 45% narrower than by G₀W₀ in our tests."], "structure": {"cell": {"a": 10.073, "b": 3.391, "c": 5.298}, "sites": [["C", "4a", 0.1583, 0.2028, 0], ["H", "4a", 0.1046, 0.0887, 0.1639], ["H", "4a", 0.14, 0.4794, 0.6883], ["O", "4a", 0.0829, 0.3769, 0.8346], ["O", "4a", 0.221, 0.6671, 0.4745]], "relaxed_in": "r²SCAN+rVV10", "starting_structure": "a calculated one from the Materials Project"}, "values": {"r²SCAN_gap_without_the_coupling_eV": 5.55, "r²SCAN_gap_with_the_coupling_eV": 5.54, "valence_top_at": "near k = (0, 0.36, 0)", "conduction_bottom_at": "Γ", "valence_spin_splitting_meV": 7, "conduction_spin_splitting_meV": 0, "conduction_spin_splitting_coefficient_α_eV_Å": "under 0.05"}, "ground_state": {"method": "r²SCAN+rVV10", "program": "dft", "energy_above_hull_meV_per_atom": 119, "magnetic_order": "none"}, "notes_on_the_results": {"notes": ["Without the coupling, neither edge is a threefold level that lies clear of the other bands, so no split-off energy is given.", "Spins at the valence edge: the band's two branches lie 6.8 meV apart. The edge is a valley away from the k-points at which time reversal makes them meet, so it has no linear coefficient.", "Spins at the conduction edge: the band's two branches lie within 1 meV of each other. Near Γ they have no splitting that is linear in k, or one with a coefficient under 0.05 eV Å."]}, "run_times": {"this_property": ["r²SCAN single point, 2 runs (20 atoms): 10 s (60 k-points) and 23 s (216 k-points) on 4 vCPUs (Intel Xeon).", "r²SCAN single point with band energies (20 atoms, 60 k-points, bands at 91 k-points): 7 s on 16 vCPUs (AMD EPYC).", "r²SCAN single point with band energies (20 atoms, 60 k-points, bands at 25 k-points): 16 s on 4 vCPUs (Intel Xeon).", "r²SCAN+SOC single point with band energies (20 atoms, 60 k-points, with a search for the band edges over many further k-points): 18 s on 16 vCPUs (AMD EPYC).", "Together these used 9.9 vCPU-minutes."]}}